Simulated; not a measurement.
{"formula": "K2Cd(SeO4)2·2H2O", "space_group": "P-1", "property": "band gap under pressure", "method": {"name": "r²SCAN, from cells of slightly less and more volume with the shape and atoms relaxed, at 0 K", "program": "dft", "known_error": "In our tests of r²SCAN on nine mostly stiff crystals without moments, the gap's dE/d ln V was on average 1.0 eV from the measured one and its dE/dP 7 meV per GPa, though a soft crystal's error per GPa can be many times that."}, "notes": ["The remaining notes are on the crystal's structure and ground state.", "The gap in r²SCAN is typically 20 to 30% too narrow, by our tests."], "values": {"gap_slope_with_pressure_meV_per_GPa": 63.0, "gap_slope_with_log_volume_eV": -2.03, "least_direct_gap_slope_with_log_volume_eV": -2.55, "hydrostatic_bulk_modulus_GPa": 32.2}, "structure": {"cell": {"a": 6.593, "b": 7.529, "c": 11.42, "alpha": 72.03, "beta": 74.6, "gamma": 69.99}, "sites": [["K", "2i", 0.1993, 0.2502, 0.0977], ["K", "2i", 0.2677, 0.7337, 0.4228], ["Cd", "2i", 0.2489, 0.0297, 0.7515], ["H", "2i", 0.1758, 0.4271, 0.7099], ["H", "2i", 0.3053, 0.6297, 0.8413], ["H", "2i", 0.3456, 0.6887, 0.6972], ["H", "2i", 0.3641, 0.3357, 0.7918], ["Se", "2i", 0.2614, 0.769, 0.0749], ["Se", "2i", 0.2621, 0.235, 0.4162], ["O", "2i", 0.043, 0.4009, 0.3721], ["O", "2i", 0.1244, 0.8757, 0.1916], ["O", "2i", 0.1221, 0.6501, 0.0463], ["O", "2i", 0.1867, 0.0918, 0.5523], ["O", "2i", 0.2357, 0.7191, 0.7716], ["O", "2i", 0.3082, 0.32, 0.7248], ["O", "2i", 0.316, 0.9432, 0.9512], ["O", "2i", 0.3758, 0.0962, 0.3142], ["O", "2i", 0.4402, 0.3365, 0.426], ["O", "2i", 0.4984, 0.6251, 0.1129]], "relaxed_in": "r²SCAN", "starting_structure": "a measured one from the Crystallography Open Database"}, "ground_state": {"method": "r²SCAN", "program": "dft", "energy_above_hull_meV_per_atom": 0, "band_gap_eV": 3.97, "magnetic_order": "none"}, "notes_on_the_results": {"notes": ["With 2% less and more volume (steps of 0.02 in ln V), and the shape and atoms relaxed, the pressure changes by +0.67 and −0.62 GPa, which is a bulk modulus of 32.2 GPa. Each 1% of volume changes a by 0.33%, b by 0.55% and c by 0.23%, and the angles too.", "The r²SCAN gap changes by +40 meV when squeezed and by −42 meV when stretched, so dE/d ln V is −2.03 eV and dE/dP is 63.0 meV per GPa.", "The least direct gap changes by +51 meV when squeezed and by −51 meV when stretched, so its dE/d ln V is −2.55 eV and its dE/dP is 79.1 meV per GPa."]}, "run_times": {"this_property": ["r²SCAN relaxation in a fixed cell, 9 runs (38 atoms, 90 k-points): from 47 s (4 steps) to 85 s (7 steps) on 16 vCPUs (AMD EPYC), summing to 9.8 min.", "r²SCAN single point with band energies, 3 runs (38 atoms, 18 k-points, bands at 41 k-points): 11 to 21 s each on 16 vCPUs (AMD EPYC), summing to 50 s.", "Together these used 2.8 vCPU-hours."]}}